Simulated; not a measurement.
{"formula": "Cs4In2S5", "space_group": "P-1", "property": "orbital make-up of the electronic states", "method": {"name": "r²SCAN+rVV10, with Löwdin's projections of the states", "program": "our DFT code", "known_error": "In our tests on 61 crystals, our DFT code and VASP agreed within 0.05 eV on a centre and 1 point on a share nine times in ten, but another choice of orbitals often changes a share by 10 to 60% of itself, and typically moves a centre by 0.1 eV, or by 0.3 for an early metal's d and 0.7 for a metal's p."}, "notes": ["Our DFT code projects the states on free atoms' orbitals, made orthogonal by Löwdin's method, and our own script averages over energy, so counts and shares are approximate.", "A shell's centre is the mean energy of the middle 80% of its filled states, over all its element's atoms, and its marks are the means around their 10% and 90% points. Its count includes its share of the bonds, so a formally empty shell has one too.", "Energies are from the valence-band top, and states are counted down to −17 eV. A shell may have gaps between its marks, so its centre is a mean and needn't be a level. Weight in a distant band can pull a mark far out, and the centre too.", "The shares of the highest filled and the lowest empty state are means over any states that are degenerate with them. Those within 0.3 eV can differ, since a flatter band nearby can outweigh that state.", "The empty d shell of Cs isn't projected on, so the other atoms' shares take in part of that weight.", "These states are calculated without spin–orbit coupling, which would split Cs 5p and In 5p.", "The remaining notes are on the crystal's structure and ground state.", "The gap in r²SCAN+rVV10 is typically 20 to 30% too narrow, by our tests."], "caution": "Some of these results are doubtful; see the notes after them.", "values": {"filled_shells": {"Cs 5p": {"electrons_per_atom": 5.9, "centre_eV": -7.74, "lower_mark_eV": -8.2, "upper_mark_eV": -7.5}, "In 5s": {"electrons_per_atom": 0.9, "centre_eV": -5.73, "lower_mark_eV": -12.1, "upper_mark_eV": -3.8}, "In 5p": {"electrons_per_atom": 1.6, "centre_eV": null, "lower_mark_eV": null, "upper_mark_eV": -1.4}, "S 3p": {"electrons_per_atom": 5.0, "centre_eV": -1.18, "lower_mark_eV": -3.6, "upper_mark_eV": -0.2}}, "shares_within_0.3_eV_of_the_valence_band_top_percent": {"S 3p": 94, "In 5p": 1, "the rest": 5}, "shares_within_0.3_eV_of_the_conduction_band_bottom_percent": {"S 3p": 21, "In 5s": 20, "In 5p": 3, "the rest": 56}, "shares_of_the_highest_filled_state_percent": {"S 3p": 94, "In 5p": 1, "the rest": 5}, "shares_of_the_lowest_empty_state_percent": {"In 5s": 18, "S 3p": 17, "In 5p": 2, "the rest": 64}}, "structure": {"cell": {"a": 7.738, "b": 9.718, "c": 11.177, "alpha": 73.41, "beta": 69.43, "gamma": 84.21}, "sites": [["Cs", "2i", 0.0076, 0.2885, 0.4084], ["Cs", "2i", 0.0413, 0.6863, 0.0468], ["Cs", "2i", 0.2649, 0.9734, 0.1618], ["Cs", "2i", 0.3681, 0.3239, 0.5957], ["In", "2i", 0.3827, 0.9106, 0.6675], ["In", "2i", 0.4664, 0.497, 0.1587], ["S", "2i", 0.2278, 0.0172, 0.8455], ["S", "2i", 0.2422, 0.608, 0.3149], ["S", "2i", 0.2904, 0.0099, 0.4629], ["S", "2i", 0.3204, 0.6453, 0.7295], ["S", "2i", 0.3348, 0.3494, 0.0603]], "relaxed_in": "r²SCAN+rVV10", "starting_structure": "a calculated one from the Materials Project"}, "ground_state": {"method": "r²SCAN+rVV10", "program": "our DFT code", "energy_above_hull_meV_per_atom": 0, "magnetic_order": "none"}, "notes_on_the_results": {"notes": ["Part of In 5p lies far down, among the s bands, which pull its lower mark down to −11.5 eV, and can pull its centre too, which comes out at −5.07 eV, so neither is given as a value.", "The highest energy at which Cs 5p holds most of the states is −7.39 eV, and the next band begins 2.50 eV above that.", "The rest of the states lies in shells that aren't named, such as most elements' outer s, or in no orbital, as between the atoms. At the conduction-band bottom it is so large that the named shells are a poor description. Most metals' empty p shells aren't projected on, so their neighbours' counts and shares take in part of that weight."]}, "run_times": {"this_property": ["Our DFT code, r²SCAN+rVV10 single point with density of states (22 atoms, 36 k-points, 288-point k-mesh for the density of states): 2.2 min on 16 vCPUs (AMD EPYC)."]}}